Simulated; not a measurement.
{"formula": "SrAu10Al2", "space_group": "Fmmm", "property": "Mössbauer parameters", "of": {"nucleus": "197Au"}, "method": {"name": "r²SCAN", "program": "dft", "known_error": "Those of linear gold(I) were 11 to 38% too small, and those of square-planar gold(III) up to 1.9 mm/s off, most of all where the measured one is near zero."}, "notes": ["Spin–orbit coupling is left out, which can move the gradients at and beside Au. In our tests it moved some heavy elements' by next to nothing, and Bi's in Bi₂Se₃ by over half."], "values": {"sites": {"Au1": {"isomer_shift_mm_per_s": null, "quadrupole_splitting_mm_per_s": 2.66, "Vzz_1e21_V_per_m2": 23.4, "asymmetry": 0.67, "Vzz_axis": "at 70° to its shortest bond (to Au)"}, "Au2": {"isomer_shift_mm_per_s": null, "quadrupole_splitting_mm_per_s": -1.48, "Vzz_1e21_V_per_m2": -13.0, "asymmetry": 0.7, "Vzz_axis": "at 39° to its shortest bond (to Al)"}, "Au3": {"isomer_shift_mm_per_s": null, "quadrupole_splitting_mm_per_s": 1.61, "Vzz_1e21_V_per_m2": 14.6, "asymmetry": 0.49, "Vzz_axis": "at 80° to its shortest bond (to Al)"}}}, "structure": {"cell": {"a": 5.529, "b": 12.328, "c": 14.498}, "sites": [["Sr", "4a", 0, 0, 0], ["Au", "8e", 0.25, 0.25, 0], ["Au", "16m", 0, 0.1141, 0.3746], ["Au", "16m", 0, 0.159, 0.1704], ["Al", "8d", 0.25, 0, 0.25]], "relaxed_in": "r²SCAN", "starting_structure": "a calculated one from the Alexandria database"}, "ground_state": {"method": "r²SCAN", "program": "dft", "energy_above_hull_meV_per_atom": 4, "magnetic_order": "none"}, "notes_on_the_results": {"notes": ["The parameters are for atoms at rest. Velocities are for the γ ray of 77.3 keV. The splitting has the sign of eQVzz, for the ground level's tabulated quadrupole moment Q of +547 mb (Stone, IAEA, INDC(NDS)-0833, 2021). A site's number counts its element's sites in the structure's order.", "At Au1 the isomer shift comes out as +0.82 mm/s.", "At Au2 the isomer shift comes out as +1.86 mm/s.", "At Au3 the isomer shift comes out as +2.26 mm/s.", "By Löwdin's projections in the DFT code, Au1's d orbitals hold 9.74 electrons, and dxy + dx²−y² − (dxz + dyz)/2 − dz² is −0.01, with z along the axis of Vzz; Au2's d orbitals hold 9.71 electrons, and dxy + dx²−y² − (dxz + dyz)/2 − dz² is +0.05, with z along the axis of Vzz; Au3's d orbitals hold 9.72 electrons, and dxy + dx²−y² − (dxz + dyz)/2 − dz² is −0.05, with z along the axis of Vzz. These counts move charge from anions to cations, so they compare only between sites with like neighbours, and to about 0.03 electron. A positive imbalance makes Vzz more positive, but uneven p orbitals, which aren't counted, often outweigh it.", "The isomer shift is against a source in Pt, from the density at the nucleus by a straight line that is fitted to the measured shifts of 12 sites. It misses those by nearly a fifth of their range, so the shift isn't given as a value."]}, "run_times": {"this_property": ["r²SCAN single point with electric field gradients (13 atoms, 864 k-points): 2.5 min on 4 vCPUs (Intel Xeon).", "r²SCAN single point with electric field gradients on a coarser k-mesh as a check (13 atoms, 384 k-points): 51 s on 4 vCPUs (Intel Xeon).", "r²SCAN single point (13 atoms, 384 k-points): 16 s on 16 vCPUs (AMD EPYC).", "Together these used 18 vCPU-minutes."]}}